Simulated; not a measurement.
{"formula": "Cd[B(OH)4]2·2H2O", "space_group": "P2/c", "property": "electric field gradients and quadrupole couplings", "method": {"name": "r²SCAN+rVV10", "program": "dft", "known_error": "In our tests on 74 crystals, 83 quadrupole couplings of various elements lay typically 10% from the measured ones, and within 25% four times in five, though small ones can be far off."}, "notes": ["The gradients are for atoms at rest. Vzz is the tensor's principal value of largest size. A coupling is the size of eQVzz/h, for the isotope's tabulated quadrupole moment Q (Stone, IAEA, INDC(NDS)-0833, 2021). A site's number counts its element's sites in the structure's order.", "Our tests had no ²H. Where water or a CH₃, NH₃ or NH₄ group turns, a measured coupling is an average, and can be far smaller.", "The remaining notes are on the crystal's structure and ground state.", "The gap in r²SCAN+rVV10 is typically 20 to 30% too narrow, by our tests."], "caution": "Some of these results are doubtful; see the notes after them.", "structure": {"cell": {"a": 7.73, "b": 6.457, "c": 7.932, "beta": 106.07}, "sites": [["Cd", "2e", 0, 0.0291, 0.25], ["H", "4g", 0.0932, 0.3391, 0.0087], ["H", "4g", 0.2145, 0.4774, 0.2476], ["H", "4g", 0.3448, 0.1598, 0.8085], ["H", "4g", 0.344, 0.2244, 0.4103], ["H", "4g", 0.3775, 0.3295, 0.0811], ["H", "4g", 0.382, 0.0893, 0.1008], ["B", "4g", 0.1825, 0.2726, 0.573], ["O", "4g", 0.0109, 0.2261, 0.9551], ["O", "4g", 0.2157, 0.2532, 0.3994], ["O", "4g", 0.2342, 0.4821, 0.6359], ["O", "4g", 0.2777, 0.1095, 0.6924], ["O", "4g", 0.4293, 0.2041, 0.0443]], "relaxed_in": "r²SCAN+rVV10", "starting_structure": "a guess, made by putting other elements into another crystal's structure, and relaxing or resizing it with learned potentials"}, "values": {"sites": {"Cd": {"Vzz_1e21_V_per_m2": 4.76, "asymmetry": 0.0}, "H1": {"Vzz_1e21_V_per_m2": 3.21, "asymmetry": 0.09, "isotope": "2H", "quadrupole_coupling_size_MHz": 0.222, "highest_NQR_line_MHz": 0.172}, "H2": {"Vzz_1e21_V_per_m2": 3.73, "asymmetry": 0.07, "isotope": "2H", "quadrupole_coupling_size_MHz": 0.258, "highest_NQR_line_MHz": 0.198}, "H3": {"Vzz_1e21_V_per_m2": 3.47, "asymmetry": 0.09, "isotope": "2H", "quadrupole_coupling_size_MHz": 0.24, "highest_NQR_line_MHz": 0.185}, "H4": {"Vzz_1e21_V_per_m2": 3.03, "asymmetry": 0.08, "isotope": "2H", "quadrupole_coupling_size_MHz": 0.209, "highest_NQR_line_MHz": 0.161}, "H5": {"Vzz_1e21_V_per_m2": 3.33, "asymmetry": 0.12, "isotope": "2H", "quadrupole_coupling_size_MHz": 0.23, "highest_NQR_line_MHz": 0.179}, "H6": {"Vzz_1e21_V_per_m2": 3.16, "asymmetry": 0.12, "isotope": "2H", "quadrupole_coupling_size_MHz": 0.218, "highest_NQR_line_MHz": 0.17}, "B": {"Vzz_1e21_V_per_m2": 0.105, "asymmetry": 0.54, "Vzz_axis": "at 46° to its shortest bond (to O)", "isotope": "11B", "quadrupole_coupling_size_MHz": 0.103, "highest_NQR_line_MHz": 0.054}, "O1": {"Vzz_1e21_V_per_m2": 10.1, "asymmetry": 0.93, "isotope": "17O", "quadrupole_coupling_size_MHz": 6.22, "highest_NQR_line_MHz": 1.66}, "O2": {"Vzz_1e21_V_per_m2": 9.35, "asymmetry": 0.94, "isotope": "17O", "quadrupole_coupling_size_MHz": 5.79, "highest_NQR_line_MHz": 1.55}, "O3": {"Vzz_1e21_V_per_m2": 11.4, "asymmetry": 0.8, "isotope": "17O", "quadrupole_coupling_size_MHz": 7.09, "highest_NQR_line_MHz": 1.94}, "O4": {"Vzz_1e21_V_per_m2": 10.8, "asymmetry": 0.68, "isotope": "17O", "quadrupole_coupling_size_MHz": 6.67, "highest_NQR_line_MHz": 1.86}, "O5": {"Vzz_1e21_V_per_m2": -12.3, "asymmetry": 0.85, "isotope": "17O", "quadrupole_coupling_size_MHz": 7.63, "highest_NQR_line_MHz": 2.07}}}, "ground_state": {"method": "r²SCAN+rVV10", "program": "dft", "energy_above_hull_meV_per_atom": 0, "magnetic_order": "none"}, "notes_on_the_results": {"notes": ["By Löwdin's projections, B's p orbital along the axis of Vzz holds 0.59 electrons, and the two across it 0.58 each on average. These counts move charge from anions to cations, so they compare only between sites with like neighbours, and to about 0.03 electron. In our tests an imbalance of under 0.2 electron followed the gradient poorly.", "Where the asymmetry is near 1, Vzz's sign and axis say little."]}, "run_times": {"this_property": ["r²SCAN+rVV10 single point with electric field gradients (50 atoms, 96 k-points): 15 s on 16 vCPUs (Intel Xeon).", "r²SCAN+rVV10 single point (50 atoms, 96 k-points): 27 s on 16 vCPUs (Intel Xeon).", "Together these used 11 vCPU-minutes."]}}